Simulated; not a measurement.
{"formula": "NaAgBiBr5", "space_group": "C2/c", "property": "Bader charges", "method": {"name": "r²SCAN+rVV10, with Bader's analysis of the density", "program": "our DFT code", "known_error": "In our tests on over 100 crystals, our DFT code's and VASP's mean charges of an element differed by 0.01 e in the median, and by about 0.3 e at most, in perchlorates, where our DFT code's match a calculation with all the electrons."}, "notes": ["Sites are numbered by element in the order of the structure's list, and are given only where an element's atoms differ by 0.05 e or more.", "A Bader charge is not an oxidation state: in a salt it's usually smaller, and in an alloy it also counts how the atoms share the space.", "Our own script averages the atoms' charges, and gives any maximum of the density on a bond between two like atoms of a non-metal or metalloid to those atoms.", "The values leave out spin–orbit coupling.", "The remaining notes are on the crystal's structure and ground state.", "r²SCAN+rVV10 puts Cu's and Ag's filled d levels too high, so such a compound's gap is typically 1 to 2 eV too narrow, and can close.", "With spin–orbit coupling a gap in r²SCAN+rVV10 is usually too narrow, so it needn't be nearer the real one than the gap without."], "structure": {"cell": {"a": 7.561, "b": 13.496, "c": 10.212, "beta": 106.51}, "sites": [["Na", "4e", 0, 0.4633, 0.25], ["Ag", "4e", 0, 0.725, 0.25], ["Bi", "4a", 0, 0, 0], ["Br", "4e", 0, 0.0977, 0.25], ["Br", "8f", 0.1565, 0.3956, 0.9687], ["Br", "8f", 0.207, 0.1662, 0.6335]], "relaxed_in": "r²SCAN+rVV10", "starting_structure": "a calculated one from the Alexandria database"}, "values": {"mean_charges_e": {"Na": 0.88, "Ag": 0.51, "Bi": 1.51, "Br": -0.58}, "charges_of_unlike_sites_e": {"Br1": -0.54, "Br2": -0.61, "Br3": -0.57}, "mean_basin_volumes_Å3": {"Na": 10.3, "Ag": 23.4, "Bi": 22.1, "Br": 38.6}}, "ground_state": {"method": "r²SCAN+rVV10", "program": "our DFT code", "energy_above_hull_meV_per_atom": 51, "magnetic_order": "none"}, "run_times": {"this_property": ["Our DFT code, r²SCAN+rVV10 single point with Bader charges (16 atoms, 80 k-points): 19 s on 16 vCPUs (Intel Xeon)."]}}